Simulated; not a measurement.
{"formula": "Ni2CuAu", "space_group": "I-4m2", "property": "magnetic ground state among collinear orders", "method": {"name": "r²SCAN", "program": "dft", "known_error": "On metals of V to Ni other than oxides and halides in our tests, it told rightly whether a magnet has a net moment or is an antiferromagnet in 82 of 96, made strong magnets' net moments 14% too large on average, and gave moments to 13 of 22 that have no magnetic order. Its competing phases and elements may have used any of our builds. Put on one zero, their energies agreed within 0.13 meV per atom in nine of ten, but about one magnetic run in fifty ended in another state."}, "notes": ["The moments are spins alone, and a site's is that within a sphere whose radius is about 0.4 of its atom's shortest bond.", "A label such as Ni1 counts that element's sites, in the structure's order.", "The values with spin–orbit coupling rest on a further run, with no atom moved and the spins started along c. All the others leave it out.", "Moments that are too large can reverse the polarisation's sign, as they do in iron.", "In our tests r²SCAN made most magnetic metals' net moments too large, a few by over half. A weak moment can be several times too large, and even a large one may not be real."], "caution": "Some of these results are doubtful; see the notes after them.", "structure": {"cell": {"a": 3.702, "c": 7.308}, "sites": [["Ni", "2a", 0, 0, 0], ["Ni", "2c", 0, 0.5, 0.25], ["Cu", "2b", 0, 0, 0.5], ["Au", "2d", 0, 0.5, 0.75]], "relaxed_in": "r²SCAN", "starting_structure": "a calculated one from the Alexandria database"}, "values": {"magnetic_order": "ferromagnetic", "kind_of_order_is_decided_in_this_method": true, "net_moment_μB_per_formula_unit": 1.26, "magnetisation_T": 0.29, "site_moments_μB": {"Ni1": 0.72, "Ni2": 0.6, "Au": 0.05}, "spin_polarisation_at_fermi_level_percent": -71, "with_spin_orbit": {"sizes_of_spin_moments_μB": {"Ni": {"from": 0.6, "to": 0.72}}, "net_spin_moment_μB_per_formula_unit": 1.27}, "without_it_on_the_same_k_points": {"sizes_of_spin_moments_μB": {"Ni": {"from": 0.61, "to": 0.73}}, "net_spin_moment_μB_per_formula_unit": 1.28}, "list_of_orders": [{"order": "parallel spins", "energy_meV_per_magnetic_atom": 0}, {"order": "spins opposed in 1/4 of the Ni1–Ni2 pairs at 2.60 Å, half of the Ni1–Ni1 pairs at 3.70 Å, half of the Ni2–Ni2 pairs at 3.70 Å and 1/4 of the Ni1–Ni2 pairs at 5.79 Å", "energy_meV_per_magnetic_atom": 13.4}, {"order": "spins opposed in 1/4 of the Ni1–Ni2 pairs at 2.60 Å, half of the Ni1–Ni1 pairs at 3.70 Å, half of the Ni2–Ni2 pairs at 3.70 Å and 3/4 of the Ni1–Ni2 pairs at 5.79 Å", "energy_meV_per_magnetic_atom": 14.7}]}, "ground_state": {"method": "r²SCAN", "program": "dft", "energy_above_hull_meV_per_atom": 107}, "notes_on_the_results": {"notes": ["By their coarse meshes of k-points, the list's energies can be several meV off.", "The polarisation is averaged over about 0.1 eV, and is negative since it favours the minority spin.", "This is the lowest state found from 11 collinear starts. The list's distances and energies, per Ni, are from rougher runs with fewer k-points, on the structure relaxed from parallel spins. With the two compared states relaxed and with the full k-points, the best other state (spins opposed in 1/4 of the Ni1–Ni2 pairs at 2.60 Å, half of Ni1–Ni1 at 3.70 Å, half of Ni2–Ni2 at 3.70 Å and 3/4 of Ni1–Ni2 at 5.79 Å) lies 7.8 meV per Ni higher. The list leaves out further states, from +23 up."]}}